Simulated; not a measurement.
{"series": "The residual resistivity of Rh (fcc) with Sb on sites of Rh", "what_changes": "their number", "about": "These values are gathered from the members' own records, and the series may have further members that aren't given here. A pair of members is compared in the methods that have both. The methods disagree on it if two put it in opposite orders, each by more than any stated margin, and it's otherwise too close to tell if one is within that margin. Signs are counted likewise. A percentage is null where the mean size is within the margin. Agreement between methods doesn't show that they're right.", "quantities": [{"quantity": "the residual resistivity, in µΩ·cm", "methods_and_checks": ["The Kubo–Greenwood formula on plane-wave DFT in VASP, with our own extrapolation from an added scattering rate η to none, in three random supercells of about 200 sites, with their atoms at rest after relaxations by a learned potential and then PBEsol. The cells' scatter leaves a value unsure by several per cent or more, in all the methods alike, so close members' order is unsure. We didn't calculate whether a crystal would hold so much disorder. We compared about 680 of our results with about 3 defects for each 100 sites, in PBEsol, with the dilute limit by another method and program, which they needn't match exactly. In hosts with ample carriers, about 530 defects with no spin gave a median of 0.99 times that limit, with four fifths between 0.78 and 1.22 times, and all between 0.3 and 2.5. Another 70 weak scatterers, whose limit is under 5 µΩ·cm, gave 0.8 to 2.3 times, and 34 that were run with spin 0.2 to 1.9. In semimetals and other hosts with few carriers, 46 gave 0.1 to 3.3 times. That leaves out the cases that we call unresolved and ten whose guests lay in another place, and no larger amount was compared. The functionals share these errors, so their spread is no bound on them. This method narrowly passed its lab check on crystals. r²SCAN (or PBEsol, for three with moments) was off by a factor of 1.32 on average, where our limit for passing is 1.35, against the measured residual resistivities of 21 crystals with 2 to 26% of vacancies or solutes. It gave 0.6 to 1.3 times the measured value, but 3.5 times for one nitride whose perfect crystal is unstable. It put in the right order all ten pairs that differ only in amount, and whose measured values differ by over 20%. None had interstitials or exchanged atoms, and none was of NiAl, TiN, Ru, Mo, Rh or Ir."], "members": [{"member": "2.9 for each 100 of all its sites", "r²SCAN": 10.6, "PBEsol": 10.9, "LDA": 10.9}, {"member": "12.0 for each 100 of all its sites", "r²SCAN": 48.0, "PBEsol": 47.0, "LDA": 46.7}], "agreement": {"margin": 2.0, "all methods": {"on_each_member's_sign": {"agree": 2, "disagree": 0}, "on_each_pair's_order": {"agree": 1, "disagree": 0}}, "PBEsol against r²SCAN": {"on_each_member's_sign": {"agree": 2, "disagree": 0}, "on_each_pair's_order": {"agree": 1, "disagree": 0}, "mean_difference": -0.35, "mean_absolute_difference_as_percent_of_the_mean_size": 2.2, "mean_absolute_difference_in_changes_between_members_as_percent_of_their_mean_size": 3.5}, "LDA against r²SCAN": {"on_each_member's_sign": {"agree": 2, "disagree": 0}, "on_each_pair's_order": {"agree": 1, "disagree": 0}, "mean_difference": -0.5, "mean_absolute_difference_as_percent_of_the_mean_size": 2.7, "mean_absolute_difference_in_changes_between_members_as_percent_of_their_mean_size": 4.3}}}]}